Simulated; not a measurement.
{"formula": "Ti4Mo2Au3C3", "space_group": "C2/c", "property": "Mössbauer parameters", "of": {"nucleus": "197Au"}, "method": {"name": "r²SCAN", "program": "dft", "known_error": "Those of linear gold(I) were 11 to 38% too small, and those of square-planar gold(III) up to 1.9 mm/s off, most of all where the measured one is near zero."}, "notes": ["Spin–orbit coupling is left out, which can move the gradients at and beside Au. In our tests it moved some heavy elements' by next to nothing, and Bi's in Bi₂Se₃ by over half.", "The line was fitted to shifts from −1.47 to +2.45 mm/s, so one outside that range may be further off."], "structure": {"cell": {"a": 9.171, "b": 5.32, "c": 13.891, "beta": 102.52}, "sites": [["Ti", "8f", 0.1121, 0.0796, 0.0879], ["Ti", "8f", 0.2196, 0.0859, 0.412], ["Mo", "8f", 0.0606, 0.4146, 0.922], ["Au", "4e", 0, 0.9041, 0.25], ["Au", "8f", 0.161, 0.4203, 0.2488], ["C", "4c", 0.25, 0.25, 0], ["C", "8f", 0.0851, 0.244, 0.5]], "relaxed_in": "r²SCAN", "starting_structure": "a calculated one from the Open Quantum Materials Database"}, "values": {"sites": {"Au1": {"isomer_shift_mm_per_s": null, "quadrupole_splitting_mm_per_s": -3.79, "Vzz_1e21_V_per_m2": -35.6, "asymmetry": 0.13, "Vzz_axis": "at 39° to its shortest bond (to Ti)"}, "Au2": {"isomer_shift_mm_per_s": null, "quadrupole_splitting_mm_per_s": -3.69, "Vzz_1e21_V_per_m2": -34.7, "asymmetry": 0.13, "Vzz_axis": "at 39° to its shortest bond (to Ti)"}}}, "ground_state": {"method": "r²SCAN", "program": "dft", "energy_above_hull_meV_per_atom": 71, "magnetic_order": "none"}, "notes_on_the_results": {"notes": ["The parameters are for atoms at rest. Velocities are for the γ ray of 77.3 keV. The splitting has the sign of eQVzz, for the ground level's tabulated quadrupole moment Q of +547 mb (Stone, IAEA, INDC(NDS)-0833, 2021). A site's number counts its element's sites in the structure's order.", "At Au1 the isomer shift comes out as +3.84 mm/s.", "At Au2 the isomer shift comes out as +3.77 mm/s.", "By Löwdin's projections in the DFT code, Au1's d orbitals hold 9.59 electrons, and dxy + dx²−y² − (dxz + dyz)/2 − dz² is +0.08, with z along the axis of Vzz; Au2's d orbitals hold 9.60 electrons, and dxy + dx²−y² − (dxz + dyz)/2 − dz² is +0.08, with z along the axis of Vzz. These counts move charge from anions to cations, so they compare only between sites with like neighbours, and to about 0.03 electron. A positive imbalance makes Vzz more positive, but uneven p orbitals, which aren't counted, often outweigh it.", "The isomer shift is against a source in Pt, from the density at the nucleus by a straight line that is fitted to the measured shifts of 12 sites. It misses those by nearly a fifth of their range, so the shift isn't given as a value."]}, "run_times": {"this_property": ["r²SCAN single point with electric field gradients (24 atoms, 576 k-points): 59 s on 16 vCPUs (Intel Xeon).", "r²SCAN single point with electric field gradients on a coarser k-mesh as a check (24 atoms, 300 k-points): 87 s on 4 vCPUs (Intel Xeon).", "r²SCAN single point (24 atoms, 300 k-points): 84 s on 16 vCPUs (Intel Xeon).", "Together these used 44 vCPU-minutes."]}}